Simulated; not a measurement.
{"formula": "Gd7RuI12", "space_group": "R-3", "property": "vacancy", "of": {"defect": "I vacancy", "site": ["I", "18f", 0.0532, 0.1888, 0.8426], "charge": 0}, "method": {"name": "r²SCAN+rVV10 supercell, relaxed in a fixed cell", "program": "dft", "known_error": "In 25 pure metals the vacancy's energy was 0.3 eV from the measured one on average and up to 1.1 eV off, and five vacancies other than O's in compounds with a gap were 0.2 to 1.1 eV too low; no alloy or metallic compound was checked, and of magnetic compounds only two oxides, whose O vacancies were 0.3 and 0.9 eV too high."}, "notes": ["It is in an antiferromagnetic supercell of 80 atoms that repeats every 11.4 Å.", "In the compound the chemical potential of I is at most its element's, and wherever it is lower, the vacancy costs less by as much.", "Only the neutral defect was calculated, though in a crystal with a gap a charged one may cost less.", "An element's sites are numbered in the order in which the structure lists them.", "The values leave out spin–orbit coupling.", "The remaining notes are on the crystal's structure and ground state.", "The ground state's band edges weren't searched for again with spin–orbit coupling, so its gap with that may be too wide. The ground state's two gaps alone don't show whether spin–orbit coupling has inverted the bands.", "Without a U, the gap in r²SCAN+rVV10 of a compound with moments on an open d shell can be several times too narrow.", "With spin–orbit coupling a gap in r²SCAN+rVV10 is usually too narrow, unless the bands are inverted, so it needn't be nearer the real one than the gap without.", "The magnetic orders were compared without spin–orbit coupling, which is strong on Ru, and can change which is lowest.", "r²SCAN+rVV10 can choose the wrong magnetic order, or give one to a crystal that really has none."], "values": {"formation_energy_with_its_atom_put_in_its_element_eV": 3.18, "the_same_with_no_atom_moved_eV": 3.44, "element_as": "solid I₂ (space group Cmce)", "change_of_net_moment_muB": 1.0}, "structure": {"cell": {"a": 15.578, "c": 10.533}, "sites": [["Gd", "3a", 0, 0, 0], ["Gd", "18f", 0.0441, 0.1574, 0.3491], ["Ru", "3b", 0, 0, 0.5], ["I", "18f", 0.0208, 0.5876, 0.1628], ["I", "18f", 0.0532, 0.1888, 0.8426]], "relaxed_in": "r²SCAN+rVV10", "starting_structure": "a calculated one from the Open Quantum Materials Database"}, "ground_state": {"method": "r²SCAN+rVV10", "program": "dft", "energy_above_hull_meV_per_atom": 0, "magnetic_order": "antiferromagnetic"}, "notes_on_the_results": {"notes": ["Of the sites that DFT relaxed, the cheapest is I2.", "Relaxing moves the nearest atoms: 3 Gd by 0.03 to 0.52 Å inwards.", "The crystal's gap in r²SCAN+rVV10 is 0.24 eV, and the vacancy leaves no level deep in it, and no free electrons or holes. Its filled levels lie in the valence band or near it, so any electrons that it frees lie that low, which doesn't rule out a deep donor.", "The vacancy is set against the supercell relaxed without it, which lies 0.05 eV under the undistorted crystal. A learned potential (PET-OMat) gave DFT its first guesses, and found no other low minimum by pushing the atoms around this vacancy. Also relaxed: another I2 from its first guess, at the same energy (its largest move is Gd's 0.63 Å); a third I2 from its first guess, 0.01 eV higher (its largest move is Gd's 0.63 Å); another I2 from the undistorted crystal, 0.16 eV higher (its largest move is Gd's 0.42 Å); a third I2 from the undistorted crystal, 0.17 eV higher; I2 from the undistorted crystal, 0.17 eV higher; I1, 0.45 eV higher; another I1, 0.45 eV higher; a third I1, 0.45 eV higher."]}, "run_times": {"this_property": ["The learned potential PET-OMat, relaxations of a supercell with a vacancy (79 atoms, 6 defect positions): 60 s on 16 vCPUs (AMD EPYC).", "r²SCAN+rVV10 relaxation in a fixed cell, 10 runs (4 k-points, spin-polarised): from 5.6 min (80 atoms, 6 steps) to 13 min (79 atoms, 8 steps) on 16 vCPUs, summing to 95 min.", "r²SCAN+rVV10 single point, 12 runs (spin-polarised): from 36 s (40 atoms, 8 k-points) to 16 min (79 atoms, 18 k-points) on 16 vCPUs, summing to 71 min.", "Together these used 44 vCPU-hours.", "Its runs, timed or not, include those on the perfect crystal, but not any shared ones behind its element's energy."]}}